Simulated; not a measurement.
{"formula": "Mg2GeO4", "space_group": "Imma", "property": "point defect", "of": {"defect": "interstitial O"}, "method": {"name": "HSE06 supercell at one k-point, with the atoms held where r²SCAN left them after a search in PBEsol, and corrected for its size", "program": "VASP 6.6.1, with our DFT code for the band gap and the permittivities, and pydefect 0.10.1 for the correction"}, "notes": ["Charges from +2 to −2 were calculated, in a supercell of 84 atoms whose images lie 10.2 Å apart. There, at one mean-value k-point, away from Γ, VASP relaxed 16 defect structures with PBEsol, and then, with r²SCAN, the best at each charge that the defect held. A relaxation stops, often at its first step in the second functional, once it is predicted to gain under 4 meV more in the first or 8 meV in the second, and that gain is counted. One that runs out of steps may have up to 50 meV left. The size correction (after Kumagai and Oba) uses a static permittivity of 7.1 to 12.8 by axis.", "Each charge's spin was chosen at a k-point that splits degenerate levels, and in PBEsol unless another came close there, so a higher one may be the true one. Only its likeliest places were calculated, so a lower one may have been missed. Only the nearest neighbours are listed, so longer bonds may be left out.", "The remaining notes are on the crystal's structure and ground state.", "The gap in r²SCAN is typically 20 to 30% too narrow, by our tests."], "caution": "Some of these results are doubtful; see the notes after them.", "structure": {"cell": {"a": 5.891, "b": 5.871, "c": 8.355}, "sites": [["Mg", "4c", 0.25, 0.25, 0.25], ["Mg", "4e", 0, 0.25, 0.6396], ["Ge", "4a", 0, 0, 0], ["O", "8h", 0, 0.0141, 0.2208], ["O", "8i", 0.2221, 0.25, 0.0007]], "relaxed_in": "r²SCAN", "starting_structure": "a guess, made by putting other elements into another crystal's structure, and relaxing or resizing it with learned potentials"}, "values": {"host_band_gap_eV": 4.93, "stable_charges": [1, 0, -2], "transition_levels": [{"charges": "+1/0", "above_valence_band_eV": 1.16, "below_conduction_band_eV": 3.77}, {"charges": "0/-2", "above_valence_band_eV": 3.3, "below_conduction_band_eV": 1.63}]}, "ground_state": {"method": "r²SCAN", "program": "our DFT code", "energy_above_hull_meV_per_atom": 52, "magnetic_order": "none"}, "notes_on_the_results": {"notes": ["VASP then ran HSE06 on four of the defect's structures and on the perfect cell, with the atoms held. Those are the states that were stable in r²SCAN or might become so, and the hybrid hasn't tested any other charge. The valence-band top is the perfect cell's highest level, moved by r²SCAN's step from its k-point to the true top, and the gap of 4.9 eV is HSE06's by our DFT code.", "As the Fermi level rises through the gap, the defect's charge goes from +1 to 0, then −2. (+1/0) lies 1.16 eV above the valence-band top and 3.77 eV below the conduction-band bottom. (0/−2) lies 3.30 eV above the valence-band top and 1.63 eV below the conduction-band bottom. It takes more than one electron at once (negative U), and there the charge −1 lies 0.27 eV higher.", "Counting from the valence-band top, the study from r²SCAN's energies, in the same gap, has (+1/0) at 1.26 eV; (0/−2) at 3.28 eV.", "At a charge of −2, it has 1 Ge at 1.78 Å and 2 Mg at 1.88 Å, and one Ge atom has moved 0.8 Å towards it. At a charge of 0, it has 1 O at 1.51 Å, and one O atom has moved 0.7 Å away from it. At a charge of +1, with one unpaired electron and 82% of the atoms' spin on two O, it has 1 O at 1.36 Å.", "At a charge of 0, HSE06 leaves a force of 1.3 eV/Å, net of any in the perfect cell, on an atom, so that state might gain up to some tenths of an eV by relaxing.", "HSE06 often makes so wide a gap too narrow, by a few tenths of an eV or, in the widest, by over 2 eV, so levels may lie further from one edge or both than is given, and one just inside the true gap may be missed.", "The remaining notes are on the crystal's structure and ground state.", "The crystal lies 52 meV per atom above another structure of this formula, a measured one (COD 9010486) in space group Fd-3m."], "on_the_method": {"known_error": "This sort of defect wasn't checked systematically, but donors' levels deeper than 0.1 eV were 0.3 eV from measured ones on average, and anion vacancies' 0.5 eV."}}, "run_times": {"this_property": ["Our DFT code, r²SCAN single point (14 atoms, 72 k-points): 4 s on 4 vCPUs (AMD EPYC).", "Our DFT code, HSE06 single point with band energies (14 atoms, 48 k-points, bands at 2 k-points): 36 s on 16 vCPUs (AMD EPYC).", "Our DFT code, r²SCAN single point with band energies (14 atoms, 5×5×5 k-mesh, bands at 4 k-points): 5 s on 4 vCPUs (AMD EPYC).", "Our DFT code, r²SCAN DFPT Γ-point phonons, permittivity and Born charges with their ground state (14 atoms, 72 k-points, further k-points of its own for the field's response): 20 s on 16 vCPUs (AMD EPYC).", "pydefect, finite-size charge corrections, 18 runs: 1 to 3 s each on 4 vCPUs, summing to 37 s.", "Its runs, timed or not, include those on the perfect crystal, and the semilocal search for the defect's structures."]}}